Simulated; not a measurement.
{"material": "amorphous Al₃₂Zr₂₉Hf₂₇Ti₁₂ oxide", "family": "amorphous high-κ oxides", "design": {"base": "Al", "second": "Hf", "second_percent": 27, "third": "Zr", "third_percent": 29, "fourth": "Ti", "fourth_percent": 12, "nitrogen": 0}, "nominal_atomic_percent": {"Al": 11.27, "Hf": 9.51, "O": 64.79, "Ti": 4.23, "Zr": 10.21}, "method": "One cell of this glass, which learned potentials quenched from the melt and DFT then relaxed. One cell's values scatter about the glass's. Springs kept the hot anions from pairing. So fast a quench leaves more disorder than a real glass has, and the composition may really crystallise or unmix. VASP then calculated the cells in r²SCAN+rVV10 at one k-point, without spin. A cell counts as relaxed if no force is over 0.15 eV/Å. A learned potential proposes how the ions follow a strain or a field, and directions in which it slides are pinned. That can leave one cell's modulus a fifth too high. The moduli are Voigt's averages, an upper bound. Neighbours are counted within 1.32 times the cation's usual distance to its three nearest anions, and their means are over the cations. The mean bond length averages each kind of bond's median. The formation energy is from the elements' crystals and molecules, whose runs had their own cutoff and k-meshes, with no correction. The electrons' responses are plain r²SCAN's. The spectrum is of independent electrons on a finer mesh, with the empty bands raised by HSE06's shift. Tauc's line is fitted where α is 30,000 to 200,000 per cm, and no gap is given where it ends well below the cells' lowest transitions. The index is at 633 nm, from ε∞ in a finite field, with that spectrum's dispersion.", "check_against_measurements": {"summary": "Against measurements on dense films and bulk glasses of oxides and oxynitrides, this method's mean error, and its root-mean-square error in a change, were: density 1% low and 5% (45 cases); Young's modulus 18% low and 21% (29 cases); index 1% high and 3% (34 cases); dielectric constant κ 3% low and 37% (76 cases); Tauc gap 13% low and 23% (31 cases, and 1 with no value). Over amorphous materials of all sorts, they were 1% high and 2% for 50 bond lengths, and 1% high and 13% for 53 coordination numbers. No formation energy or thermal conductivity was compared.", "properties": {"density": {"bar": "met", "least_change_taken_as_resolved": "12%"}, "Young's modulus": {"bar": "missed, with an error in a change of 21% (23% among films), against a bar of 11% and 64% for predicting no change", "least_change_taken_as_resolved": "26%"}, "refractive index": {"bar": "missed, with an error in a change of 4.1% among films, against a bar of 3.5% and 19% for predicting no change", "least_change_taken_as_resolved": "7%"}, "dielectric constant κ": {"bar": "missed, with an error in a change of 37% (45% among films), against a bar of 15% and 90% for predicting no change", "least_change_taken_as_resolved": "57%"}, "Tauc gap": {"bar": "missed, with an error in a change of 23%, against a bar of 9% and 39% for predicting no change", "least_change_taken_as_resolved": "26%"}, "mean bond length": {"bar": "missed, with an error in a change of 2.7% among films, against a bar of 2% and 22% for predicting no change", "least_change_taken_as_resolved": "4%"}, "mean coordination number": {"bar": "missed, with an error in a change of 13% (15% among films), against a bar of 10% and 69% for predicting no change", "least_change_taken_as_resolved": "17%"}}}, "atoms_in_the_cell": {"Al": 10, "Hf": 9, "O": 63, "Ti": 5, "Zr": 10}, "density_g_per_cm3": 5.71, "youngs_modulus_gpa": 129.158, "mean_coordination": 5.5, "mean_bond_length_angstrom": 2.003, "formation_energy_ev_per_atom": -3.488, "static_dielectric_constant": 16.903, "refractive_index": 2.039, "tauc_gap_ev": 4.589, "bulk_modulus_gpa": 122.175, "shear_modulus_gpa": 48.783, "electronic_dielectric_constant": 4.025, "hse06_gap_between_levels_at_gamma_ev": 4.673, "failures": [], "structure_from_the_learned_potential": {"cubic_cell_side_angstrom": 10.55, "positions_angstrom": {"Al": [[0.145, 2.432, 10.386], [5.284, 4.612, 2.009], [3.06, 4.924, 3.812], [9.23, 3.904, 5.532], [8.843, 7.18, 8.106], [9.153, 5.21, 10.458], [7.23, 4.296, 8.215], [2.152, 2.655, 2.699], [8.988, 10.537, 10.208], [1.644, 3.361, 6.003]], "Hf": [[6.2, 10.239, 1.217], [6.314, 1.098, 4.473], [8.243, 2.451, 1.703], [1.125, 5.605, 7.628], [4.188, 4.971, 8.403], [0.074, 0.889, 5.176], [10.515, 8.247, 5.327], [0.738, 7.936, 10.344], [7.397, 9.598, 7.211]], "O": [[1.332, 6.824, 5.848], [0.003, 7.094, 8.514], [7.95, 6.148, 0.841], [4.27, 0.845, 5.152], [4.059, 5.607, 5.051], [1.67, 1.32, 10.05], [3.083, 1.366, 1.888], [2.683, 4.286, 7.076], [10.318, 9.625, 9.429], [1.212, 3.365, 1.29], [9.618, 7.355, 3.633], [2.569, 6.455, 3.143], [6.235, 5.52, 3.186], [8.345, 3.472, 6.983], [5.449, 9.689, 7.867], [6.137, 3.05, 4.492], [2.714, 6.548, 8.323], [9.198, 3.485, 0.079], [8.87, 4.128, 2.586], [9.712, 1.18, 0.827], [0.607, 9.743, 6.547], [8.882, 8.06, 6.571], [0.871, 4.293, 9.273], [8.428, 5.552, 8.768], [1.319, 1.749, 6.577], [8.052, 9.476, 0.758], [4.984, 6.093, 1.091], [6.563, 1.133, 6.607], [7.716, 0.811, 2.909], [6.819, 9.677, 5.169], [7.233, 8.122, 2.844], [2.361, 6.772, 0.442], [1.979, 3.636, 4.28], [9.888, 9.859, 4.184], [8.96, 0.529, 6.487], [7.934, 0.178, 8.783], [3.72, 3.952, 2.526], [7.054, 1.284, 0.387], [4.681, 0.616, 10.47], [7.167, 2.647, 8.874], [7.523, 8.075, 8.792], [1.573, 1.161, 3.748], [3.792, 8.163, 6.301], [9.666, 2.484, 4.651], [6.304, 3.349, 1.412], [3.414, 4.339, 10.172], [3.025, 10.451, 7.73], [0.055, 6.031, 0.419], [5.859, 4.696, 7.154], [5.248, 0.073, 2.944], [2.932, 9.44, 1.679], [8.196, 5.182, 4.957], [0.211, 4.405, 6.254], [6.399, 7.048, 5.494], [10.094, 1.732, 8.742], [4.484, 2.606, 8.376], [2.322, 9.19, 9.675], [5.34, 8.512, 0.518], [1.921, 8.922, 4.375], [0.067, 8.747, 1.419], [5.06, 6.906, 8.712], [4.324, 8.281, 3.678], [6.014, 4.722, 9.614]], "Ti": [[1.751, 4.848, 0.23], [2.938, 7.444, 4.934], [6.115, 8.25, 4.306], [2.93, 0.306, 0.391], [8.487, 1.737, 7.771]], "Zr": [[9.078, 9.109, 2.539], [3.789, 8.464, 8.241], [8.247, 5.915, 2.989], [5.651, 2.587, 10.119], [3.685, 7.502, 1.727], [4.606, 0.988, 7.191], [3.172, 10.409, 3.551], [6.38, 6.899, 10.232], [6.072, 4.96, 5.19], [1.071, 0.207, 8.245]]}}, "structure_relaxed_by_dft": {"cubic_cell_side_angstrom": 10.548, "positions_angstrom": {"Al": [[0.15, 2.446, 10.367], [5.289, 4.619, 2.009], [3.059, 4.924, 3.818], [9.224, 3.906, 5.528], [8.842, 7.164, 8.091], [9.153, 5.206, 10.45], [7.228, 4.291, 8.218], [2.155, 2.651, 2.708], [8.981, 10.537, 10.188], [1.643, 3.363, 6.012]], "Hf": [[6.191, 10.221, 1.202], [6.33, 1.083, 4.472], [8.255, 2.445, 1.708], [1.124, 5.609, 7.636], [4.192, 4.965, 8.4], [0.07, 0.89, 5.18], [10.52, 8.247, 5.302], [0.732, 7.941, 10.344], [7.408, 9.574, 7.213]], "O": [[1.33, 6.817, 5.851], [10.547, 7.085, 8.521], [7.945, 6.14, 0.83], [4.289, 0.829, 5.155], [4.066, 5.606, 5.054], [1.663, 1.324, 10.056], [3.089, 1.361, 1.9], [2.681, 4.282, 7.089], [10.305, 9.617, 9.416], [1.21, 3.358, 1.3], [9.587, 7.38, 3.628], [2.568, 6.452, 3.147], [6.237, 5.532, 3.186], [8.329, 3.474, 6.974], [5.452, 9.681, 7.845], [6.172, 3.044, 4.483], [2.714, 6.545, 8.335], [9.193, 3.483, 0.094], [8.87, 4.136, 2.585], [9.708, 1.174, 0.818], [0.605, 9.74, 6.543], [8.895, 8.055, 6.566], [0.865, 4.272, 9.291], [8.442, 5.536, 8.758], [1.303, 1.757, 6.587], [8.036, 9.47, 0.721], [4.985, 6.097, 1.096], [6.575, 1.142, 6.608], [7.741, 0.763, 2.901], [6.828, 9.675, 5.174], [7.203, 8.154, 2.814], [2.363, 6.777, 0.439], [1.983, 3.634, 4.29], [9.915, 9.868, 4.172], [8.957, 0.509, 6.486], [7.914, 0.18, 8.776], [3.728, 3.952, 2.531], [7.049, 1.286, 0.4], [4.674, 0.616, 10.467], [7.175, 2.647, 8.881], [7.527, 8.061, 8.78], [1.58, 1.167, 3.765], [3.781, 8.146, 6.326], [9.631, 2.474, 4.651], [6.315, 3.359, 1.417], [3.414, 4.349, 10.176], [3.025, 10.456, 7.746], [0.059, 6.031, 0.42], [5.861, 4.697, 7.152], [5.259, 0.081, 2.937], [2.926, 9.441, 1.684], [8.201, 5.192, 4.955], [0.205, 4.403, 6.26], [6.411, 7.051, 5.48], [10.074, 1.723, 8.74], [4.504, 2.614, 8.38], [2.317, 9.188, 9.692], [5.304, 8.516, 0.484], [1.924, 8.913, 4.372], [0.04, 8.754, 1.414], [5.072, 6.893, 8.699], [4.315, 8.293, 3.681], [6.021, 4.723, 9.616]], "Ti": [[1.751, 4.849, 0.246], [2.939, 7.44, 4.946], [6.11, 8.261, 4.298], [2.921, 0.305, 0.388], [8.462, 1.736, 7.752]], "Zr": [[9.049, 9.158, 2.532], [3.798, 8.462, 8.267], [8.25, 5.926, 2.976], [5.655, 2.582, 10.131], [3.677, 7.507, 1.726], [4.612, 0.984, 7.196], [3.18, 10.413, 3.549], [6.369, 6.896, 10.23], [6.085, 4.955, 5.188], [1.057, 0.211, 8.235]]}}, "run_times": ["melt and quench on the learned potential PET-MAD-S 1.6 (with VASP's single points, to correct its pressure), 6 runs (97 to 102 atoms): 4,046 to 10,409 s each on 4 vCPUs (AMD EPYC, Intel Xeon).", "r²SCAN+rVV10 relaxation in VASP, 6 runs (97 to 102 atoms): 476 to 1,101 s each on 16 vCPUs (AMD EPYC).", "r²SCAN response to a field in VASP, 4 runs (97 to 102 atoms): 1,205 to 2,004 s each on 16 vCPUs (AMD EPYC, Intel Xeon).", "r²SCAN+rVV10 force constants in VASP, 4 runs (97 to 102 atoms): 676 to 791 s each on 16 vCPUs (AMD EPYC, Intel Xeon).", "r²SCAN+rVV10 elastic constants in VASP, 6 runs (97 to 102 atoms): 1,057 to 2,241 s each on 16 vCPUs (AMD EPYC, Intel Xeon).", "HSE06 levels in VASP, 4 runs (97 to 102 atoms): 208 to 320 s each on 16 vCPUs (AMD EPYC).", "r²SCAN optical spectrum in VASP, 4 runs (97 to 102 atoms): 683 to 1,201 s each on 16 vCPUs (AMD EPYC, Intel Xeon)."]}